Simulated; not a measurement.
{"step": "Ti(C2H5)Cl3* → TiCl3* + C2H5*", "face": "γ-TiAl(110)", "about": "Part of a network of reactions for the thermal atomic layer deposition of TiAl on itself. The slab was cut from the crystal at rev-vdW-DF2's lattice (a = 2.808, c = 4.064 Å), and is 8.4 Å thick, with its lowest 57% of atoms held and Al outermost. Its indices are those of the usual four-atom cell, whose a is √2 times that one. In rev-vdW-DF2 it had the lowest surface energy, by only 1 to 3%, of 8 endings of 5 low-index faces that aren't polar, each in its smallest cell, at chemical potentials midway between those of the film's equilibria with its two neighbouring solids. In rev-vdW-DF2's tests of this slab with Cl, CO and an adatom, a finer k-mesh than the energies' moved an energy of adsorption by up to 0.02 eV (1.3%), a wider cell (where the site was the same) by 0.02 eV (1.4%), and more held layers by 0.09 eV (6.0%), where the percentages are of those energies' mean size. The film is taken to be this form of the crystal, though it may grow in another, or be amorphous. The clean slab has no moment in rev-vdW-DF2, but r²SCAN+rVV10 has a magnetic state that is 5 meV an atom lower, which isn't used.", "method": "Plane-wave PAW DFT in our DFT code. rev-vdW-DF2 made the structures and vibrations, from starts that learned potentials proposed, and r²SCAN+rVV10, optB88-vdW and RPBE are single points on those structures. optB88-vdW is close kin to rev-vdW-DF2, so their agreement shows little, and RPBE has no dispersion, so it binds large fragments too weakly. A star marks what is adsorbed. Each fragment is alone in its cell on a clean face, where a film that grows is crowded and rough. Energies are electronic, with no zero-point energy unless they say so. The slab is Al48Ti36, with its lowest 48 atoms held, in a cell of 1.37 nm² by 25 Å, with a dipole correction. Its k-mesh is 2×2 shifted for structures and 3×3 for energies, which are extrapolated from a Gaussian smearing of 0.2 eV. Each energy had a search for lower electronic states. rev-vdW-DF2's also tested for a magnet, and the other methods have spin only where it found one. Wavenumbers are with the slab held still, so by the reduced mass the stretch of a bond to one of its atoms is too low, by up to about half where that atom is much the lighter. Reactants and products are each at their lowest found, and apart, from runs that aren't among those timed here. Atoms count as bonded within 1.22 times the sum of their covalent radii plus 0.1 Å, and hollows of different stacking aren't told apart.", "search": "The learned potential PET-MAD began 18 scans and 40 guesses with the bonds half made, and refined the lowest, which it also tried at 24 other places. Another learned potential climbed from 32 copies of the lowest tops. DFT tried 4 of the lowest paths, and a lower one may exist. Moves between sites and conformers are taken to be faster than the step. One calculator jumped between all these structures, which is the likely cause of any warning on its trajectory's energy.", "known_errors": ["Against 15 barriers of small molecules on Ru, Rh, Ir and NiAl, derived from measurements (three are those of functionals that match molecular beams, one of them RPBE), the mean absolute error was 0.41 eV (46% of the mean size) in rev-vdW-DF2, 0.50 (55%) in r²SCAN+rVV10, 0.35 (39%) in optB88-vdW and 0.16 (18%) in RPBE. On average rev-vdW-DF2 put the 7 from the gas 0.56 eV (77%) too low, the 5 splittings on the surface 0.29 eV (31%) too low and the 3 recombinations 0.28 eV (22%) too high. In rev-vdW-DF2, 29 differences between them of over 0.2 eV (0.87 on average) were 58% off, and 86% had the right sign. So rev-vdW-DF2 missed our pass mark (0.2 eV and 25%, with differences under 50% off and 85% right in sign). RPBE met it. Trends between faces are barely tested. No measured case had a halogen, a precursor or a large ligand, or was on Mo or a silicide.", "In all 26 whole reactions that were checked against tabulated enthalpies (of metal halides, carbonyls and RuO₄), all four methods put the way from the gaseous precursor to the film too far uphill, by a mean 1.6 to 1.9 eV a molecule (47% to 57% of the mean size). Their spread doesn't show this error, and how it's shared among the steps is unknown.", "A random 162 steps were searched again on PET-MAD alone, about three times as hard and from another seed. In rev-vdW-DF2 its top was over 0.1 eV lower (about 14% of a typical barrier) in 24, and that much higher in 11. Only 10 of the lower ones were converged saddles that lead to the products, and those were at most 0.5 eV lower.", "As a test of the program alone, VASP made r²SCAN+rVV10 single points on the same structures for 1099 steps of smaller fragments without spin. Its barriers differed from our DFT code's by a mean 0.004 eV (0.6% of their mean size), and by at most 0.03."], "outcome": "The top is a saddle that was converged on DFT's forces, with a negative curvature along its mode. DFT relaxations from its two sides gave the structures before and after it. Those could stop at 0.05 eV/Å, so either may be a shelf and no true minimum.", "top_above_the_reactants_eV": {"r²SCAN+rVV10": 0.72, "optB88-vdW": 0.69, "RPBE": 0.61}, "reaction_energy_eV": {"rev-vdW-DF2": 0.4, "r²SCAN+rVV10": 0.51, "optB88-vdW": 0.37, "RPBE": 0.07, "range": "0.44 eV, 130% of their mean size (0.14 eV without RPBE)", "signs": "agree"}, "rates": {"about": "By transition-state theory, at kT/h over the highest in free energy of the top and the two sides, with no tunnelling, diffusion or count of equivalent paths. Where two fragments meet, a constant is per site, and is to be multiplied by both coverages. The adsorbate's atoms vibrate harmonically on a rigid slab, with imaginary modes and those under 50 cm⁻¹ raised to that, which understates the entropy of what is loosely bound.", "°C": [200, 300, 400], "forward": {"rev-vdW-DF2_zero_point_change_to_the_top_eV": -0.06, "rev-vdW-DF2_prefactor_over_the_top_at_300_°C_per_s": "3.8e+13", "log10_rate_constant_per_s": {"rev-vdW-DF2": [7.0, 8.2, 9.1], "r²SCAN+rVV10": [6.5, 7.8, 8.7], "optB88-vdW": [6.8, 8.1, 8.9], "RPBE": [7.7, 8.8, 9.5], "range": [1.2, 1.0, 0.8], "range_without_RPBE": [0.5, 0.4, 0.4]}}, "backward": {"rev-vdW-DF2_zero_point_change_to_the_top_eV": -0.03, "rev-vdW-DF2_prefactor_over_the_top_at_300_°C_per_s": "1.2e+12", "log10_rate_constant_per_s": {"rev-vdW-DF2": [9.5, 10.0, 10.3], "r²SCAN+rVV10": [10.1, 10.5, 10.8], "optB88-vdW": [9.0, 9.6, 10.0], "RPBE": [6.6, 7.6, 8.3], "range": [3.5, 2.9, 2.5], "range_without_RPBE": [1.1, 0.9, 0.8]}}}, "in_rev-vdW-DF2": {"apart": {"Ti(C2H5)Cl3*": "Ti to 4 Al and 1 Ti; C to 1 Al; Cl to 1 Al (×3)", "TiCl3*": "Ti to 4 Al and 1 Ti; Cl to 1 Al (×3)", "C2H5*": "C to 1 Al"}, "along_the_path": {"before": {"parting_Ti1–C2_Å": 2.36, "bonded": "Ti to 4 Al and 1 Ti; C to 1 Al; Cl to 1 Al (×3)"}, "top": {"eV_against_the_top_on_the_structures_mesh": 0.0, "parting_Ti1–C2_Å": 3.75, "bonded": "Ti to 4 Al and 1 Ti; C to 2 Al; Cl to 1 Al (×3)"}, "after": {"eV_against_the_top_on_the_structures_mesh": -0.31, "parting_Ti1–C2_Å": 4.82, "bonded": "Ti to 4 Al and 1 Ti; C to 1 Al; Cl to 1 Al (×3)"}}, "at_the_top": {"bonds_to_the_slab_Å": {"Ti1–Ti(s)": [2.67], "Ti1–Al(s)": [2.8, 2.89, 2.93, 3.13], "C2–Al(s)": [2.24, 2.25], "Cl9–Al(s)": [2.41], "Cl10–Al(s)": [2.52], "Cl11–Al(s)": [2.45]}, "own_bonds_Å": {"C2–C5": 1.53, "Ti1–Cl9": 2.38, "Ti1–Cl10": 2.35, "Ti1–Cl11": 2.38}, "bader_charge_e": -1.9, "bader_charges_e": {"Ti1": 1.13, "C2": -0.82, "C5": 0.03, "Cl9": -0.74, "Cl10": -0.73, "Cl11": -0.75}, "work_function_eV": {"clean": 4.29, "with_it": 4.37}, "d_band_centre_of_the_bonded_atoms_when_clean_eV": 1.13, "largest_move_of_a_slab_atom_Å": 0.18, "wavenumbers_cm-1": "63i 53 65 75 89 105 121 132 147 155 157 171 180 212 291 297 312 336 346 847 926 982 1143 1178 1328 1358 1430 1431 2804 2860 2921 2985 2993", "structure_Å": "Ti1 0.00 0.00 1.50; C2 2.30 -2.95 1.79; H3 1.60 -2.17 2.16; H4 1.68 -3.84 2.06; C5 3.59 -2.92 2.60; H6 3.38 -3.00 3.68; H7 4.15 -1.99 2.43; H8 4.26 -3.75 2.33; Cl9 -1.49 1.61 2.42; Cl10 -1.19 -1.78 2.46; Cl11 1.96 0.87 2.52; Ti(s) 0.07 -0.13 -1.17; Al(s) 2.24 -1.59 -0.01; Al(s) -1.99 -1.56 0.08; Al(s) 2.28 1.21 0.10; Al(s) -2.03 1.33 0.09; Al(s) 2.19 -4.29 -0.01"}}, "doubts": ["Some of these results are doubtful; see the notes after them."], "notes_on_the_results": {"doubts": ["TiCl3* has a moment, but r²SCAN+rVV10 would make the whole slab a magnet. So that method ran without spin, and its energy includes rev-vdW-DF2's change with spin, of -0.01 eV.", "TiCl3* has a moment in RPBE that differs from rev-vdW-DF2's by over 2 μB, so that energy may include the slab's own magnetism."]}, "run_times": ["a search for a fragment's poses with the learned potential PET-MAD (95 atoms): 429 s on 16 vCPUs (AMD EPYC).", "a search for a step's saddles with the learned potential PET-MAD (95 atoms): 1,074 s on 16 vCPUs (AMD EPYC).", "rev-vdW-DF2 search for a saddle and its ends in our DFT code, with the learned potential PET-MAD choosing the steps, 2 runs (95 atoms): 1,348 to 1,370 s each on 16 vCPUs (AMD EPYC, Intel Xeon).", "rev-vdW-DF2 relaxation of a slab in our DFT code (84 atoms): 24 s on 16 vCPUs (AMD EPYC).", "rev-vdW-DF2 single point on a slab in our DFT code, with a search for lower electronic states, 3 runs (84 to 95 atoms): 22 to 727 s each on 16 vCPUs (AMD EPYC, Intel Xeon).", "r²SCAN+rVV10 single point on a slab in our DFT code, with a search for lower electronic states, 2 runs (84 to 95 atoms): 85 to 466 s each on 16 vCPUs (AMD EPYC, Intel Xeon).", "optB88-vdW single point on a slab in our DFT code, with a search for lower electronic states, 2 runs (84 to 95 atoms): 35 to 52 s each on 16 vCPUs (AMD EPYC).", "RPBE single point on a slab in our DFT code, with a search for lower electronic states, 2 runs (84 to 95 atoms): 26 to 33 s each on 16 vCPUs (AMD EPYC).", "searches for saddles and their ends with a learned potential, and not DFT (95 atoms): 77 s on one shared H100.", "rev-vdW-DF2 force constants of an adsorbate by finite differences in our DFT code, 2 runs (95 atoms): 422 to 439 s each on 16 vCPUs (AMD EPYC)."]}